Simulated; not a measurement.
{"formula": "CsPbYBr6", "space_group": "P312", "property": "effective masses", "method": {"name": "r²SCAN+rVV10 without spin–orbit coupling or phonons, as the bare bands' conductivity masses, averaged over each edge's carriers at 300 K", "program": "The DFT code and BoltzTraP2 26.3.1"}, "notes": ["A carrier's mass is the harmonic mean over directions.", "The distance to the next band is the least at one k-point, among the states within 0.1 eV of the edge.", "Spin–orbit coupling on its heavy atoms can change the masses markedly.", "Coordinates of k are in the reciprocal axes of the conventional cell.", "The remaining notes are on the crystal's structure and ground state.", "The gap of a halide in r²SCAN+rVV10 is typically 25 to 35% too narrow, by our tests.", "With spin–orbit coupling a gap in r²SCAN+rVV10 is usually too narrow, so it needn't be nearer the real one than the gap without."], "caution": "Some of these results are doubtful; see the notes after them.", "structure": {"cell": {"a": 7.639, "c": 7.369}, "sites": [["Cs", "1a", 0, 0, 0], ["Pb", "1d", "1/3", "2/3", 0.5], ["Y", "1f", "2/3", "1/3", 0.5], ["Br", "6l", 0.3928, 0.0214, 0.7263]], "relaxed_in": "r²SCAN+rVV10", "starting_structure": "a calculated one from the Alexandria database"}, "values": {"electron_mass_mₑ": 2.7, "electron_masses_by_direction_mₑ": {"in the ab plane": 2.2, "along c": 5.7}, "electron_density_of_states_mass_mₑ": 3.2, "effective_density_of_conduction_states_at_300_K_per_cm3": 1.4e+20, "conduction_bottom_at": "near k = (0.33, 0.33, 0.27)", "distance_to_the_next_conduction_band_eV": 0.09, "hole_mass_mₑ": 5.3, "hole_masses_by_direction_mₑ": {"in the ab plane": 4.3, "along c": 9.6}, "hole_density_of_states_mass_mₑ": 5.6, "effective_density_of_valence_states_at_300_K_per_cm3": 3.3e+20, "valence_top_at": "near k = (0.33, 0.33, 0.27)", "distance_to_the_next_valence_band_eV": 0.56}, "ground_state": {"method": "r²SCAN+rVV10", "program": "dft", "energy_above_hull_meV_per_atom": 47, "magnetic_order": "none"}, "notes_on_the_results": {"on_the_method": {"known_error": "We have no test on bands as narrow as its holes', whose masses depend strongly on the functional, and whose real carriers often hop as small polarons."}}, "run_times": {"this_property": ["r²SCAN+rVV10 single point with band energies, 2 runs (9 atoms, 3×3×3 k-mesh): 10 s (bands at 1 k-point) and 14 s (bands at 24 k-points) on 4 vCPUs (AMD EPYC).", "r²SCAN+rVV10 single point with band energies, 4 runs (9 atoms, 3×3×3 k-mesh): from 11 s (bands at 142 k-points) to 25 s (bands at 320 k-points) on 16 vCPUs (AMD EPYC), summing to 72 s.", "BoltzTraP2, band interpolation and Boltzmann transport (9 atoms, 6 bands, 207 irreducible k-points): 4 s on 4 vCPUs (Intel Xeon).", "Together these used 21 vCPU-minutes."]}}